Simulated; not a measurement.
{"formula": "C16H14N4O6", "space_group": "C2/c", "property": "electric field gradients and quadrupole couplings", "method": {"name": "r²SCAN+rVV10", "program": "dft", "known_error": "In our tests on 74 crystals, 83 quadrupole couplings of various elements lay typically 10% from the measured ones, and within 25% four times in five, though small ones can be far off."}, "notes": ["The gradients are for atoms at rest. Vzz is the tensor's principal value of largest size. A coupling is the size of eQVzz/h, for the isotope's tabulated quadrupole moment Q (Stone, IAEA, INDC(NDS)-0833, 2021). A site's number counts its element's sites in the structure's order.", "Our tests had no ²H, and no ¹⁴N in a molecule. Where water or a CH₃, NH₃ or NH₄ group turns, a measured coupling is an average, and can be far smaller."], "caution": "Some of these results are doubtful; see the notes after them.", "structure": {"cell": {"a": 11.36, "b": 10.538, "c": 12.315, "beta": 104.85}, "sites": [["C", "8f", 0.0206, 0.2244, 0.199], ["C", "8f", 0.0212, 0.3638, 0.1976], ["C", "8f", 0.117, 0.3147, 0.9174], ["C", "8f", 0.1223, 0.093, 0.9002], ["C", "8f", 0.1481, 0.3306, 0.8169], ["C", "8f", 0.1516, 0.1032, 0.7986], ["C", "8f", 0.1644, 0.2233, 0.7557], ["C", "8f", 0.1952, 0.2301, 0.6441], ["H", "8f", 0.0803, 0.1835, 0.0355], ["H", "8f", 0.0994, 0.3923, 0.9687], ["H", "8f", 0.1097, 0.0032, 0.9384], ["H", "8f", 0.1344, 0.4151, 0.6171], ["H", "8f", 0.158, 0.4262, 0.7886], ["H", "8f", 0.1606, 0.0192, 0.7509], ["H", "8f", 0.2011, 0.3492, 0.5159], ["O", "8f", 0.0464, 0.1396, 0.1366], ["O", "8f", 0.0469, 0.4441, 0.1336], ["O", "8f", 0.2338, 0.1337, 0.6068], ["N", "8f", 0.1053, 0.1978, 0.956], ["N", "8f", 0.1785, 0.3414, 0.5911]], "relaxed_in": "r²SCAN+rVV10", "starting_structure": "a measured one from the Crystallography Open Database"}, "values": {"sites": {"C1": {"Vzz_1e21_V_per_m2": 3.25, "asymmetry": 0.66}, "C2": {"Vzz_1e21_V_per_m2": 3.59, "asymmetry": 0.35}, "C3": {"Vzz_1e21_V_per_m2": -3.44, "asymmetry": 0.85}, "C4": {"Vzz_1e21_V_per_m2": -3.43, "asymmetry": 0.88}, "C5": {"Vzz_1e21_V_per_m2": 3.35, "asymmetry": 0.21}, "C6": {"Vzz_1e21_V_per_m2": 3.6, "asymmetry": 0.24}, "C7": {"Vzz_1e21_V_per_m2": 3.48, "asymmetry": 0.29}, "C8": {"Vzz_1e21_V_per_m2": 3.4, "asymmetry": 0.19}, "H1": {"Vzz_1e21_V_per_m2": 1.12, "asymmetry": 0.3, "isotope": "2H", "quadrupole_coupling_size_MHz": 0.077, "highest_NQR_line_MHz": 0.064}, "H2": {"Vzz_1e21_V_per_m2": 2.66, "asymmetry": 0.06, "isotope": "2H", "quadrupole_coupling_size_MHz": 0.184, "highest_NQR_line_MHz": 0.141}, "H3": {"Vzz_1e21_V_per_m2": 2.73, "asymmetry": 0.1, "isotope": "2H", "quadrupole_coupling_size_MHz": 0.189, "highest_NQR_line_MHz": 0.146}, "H4": {"Vzz_1e21_V_per_m2": 3.06, "asymmetry": 0.18, "isotope": "2H", "quadrupole_coupling_size_MHz": 0.212, "highest_NQR_line_MHz": 0.168}, "H5": {"Vzz_1e21_V_per_m2": 2.78, "asymmetry": 0.08, "isotope": "2H", "quadrupole_coupling_size_MHz": 0.192, "highest_NQR_line_MHz": 0.148}, "H6": {"Vzz_1e21_V_per_m2": 2.77, "asymmetry": 0.05, "isotope": "2H", "quadrupole_coupling_size_MHz": 0.191, "highest_NQR_line_MHz": 0.146}, "H7": {"Vzz_1e21_V_per_m2": 2.91, "asymmetry": 0.18, "isotope": "2H", "quadrupole_coupling_size_MHz": 0.201, "highest_NQR_line_MHz": 0.16}, "O1": {"Vzz_1e21_V_per_m2": -10.9, "asymmetry": 0.92, "isotope": "17O", "quadrupole_coupling_size_MHz": 6.73, "highest_NQR_line_MHz": 1.8}, "O2": {"Vzz_1e21_V_per_m2": -13.2, "asymmetry": 0.43, "isotope": "17O", "quadrupole_coupling_size_MHz": 8.19, "highest_NQR_line_MHz": 2.38}, "O3": {"Vzz_1e21_V_per_m2": -14.0, "asymmetry": 0.41, "isotope": "17O", "quadrupole_coupling_size_MHz": 8.65, "highest_NQR_line_MHz": 2.52}, "N1": {"Vzz_1e21_V_per_m2": -3.32, "asymmetry": 0.3, "Vzz_axis": "towards a neighbouring H", "isotope": "14N", "quadrupole_coupling_size_MHz": 1.64, "highest_NQR_line_MHz": 1.35}, "N2": {"Vzz_1e21_V_per_m2": -5.42, "asymmetry": 0.43, "Vzz_axis": "at 89° to the line to its nearest atom, an H", "isotope": "14N", "quadrupole_coupling_size_MHz": 2.68, "highest_NQR_line_MHz": 2.29}}}, "ground_state": {"method": "r²SCAN+rVV10", "program": "dft", "energy_above_hull_meV_per_atom": 230, "magnetic_order": "none"}, "notes_on_the_results": {"notes": ["By Löwdin's projections, N1's p orbital along the axis of Vzz holds 1.39 electrons, and the two across it 1.25 each on average; N2's p orbital along the axis of Vzz holds 1.60 electrons, and the two across it 1.31 each on average. These counts move charge from anions to cations, so they compare only between sites with like neighbours, and to about 0.03 electron. In our tests such counts followed large changes of a gradient, but not always those of about 10%.", "Where the asymmetry is near 1, Vzz's sign and axis say little.", "The remaining notes are on the crystal's structure and ground state.", "Its volume ends 6% smaller than in the measured structure from which it began. The calculation leaves out thermal and zero-point expansion.", "In our tests on crystals of molecules, so narrow a gap in r²SCAN+rVV10 was typically 25 to 40% narrower than HSE06's, which may itself be too narrow."]}, "run_times": {"this_property": ["r²SCAN+rVV10 single point with electric field gradients (80 atoms, 60 k-points): 13 s on 16 vCPUs (AMD EPYC).", "r²SCAN+rVV10 single point (80 atoms, 60 k-points): 60 s on 16 vCPUs (Intel Xeon).", "Together these used 19 vCPU-minutes."]}}